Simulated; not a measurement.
{"formula": "LaCuSnS3", "space_group": "Pnma", "property": "refractive index and optical absorption", "method": {"name": "r²SCAN by independent particles, moved to HSE06's gap, without excitons, local fields, phonons or spin–orbit coupling", "program": "dft", "known_error": "In our tests on 54 crystals with direct gaps over 1.2 eV, it missed the refractive index measured below the gap by 3% on average, while Abbe numbers were about a quarter too high, and absorption near the edge was often only half the measured."}, "notes": ["r²SCAN misplaces the f levels of La, so the transitions from or to them are unreliable.", "The onsets share the error of HSE06's gap. In our tests on 80 compounds of Cu or Ag, HSE06 missed the measured gap by 0.35 eV on average, and was usually too narrow.", "Coordinates of k are in the reciprocal axes of the conventional cell.", "The remaining notes are on the crystal's structure and ground state.", "r²SCAN puts Cu's and Ag's filled d levels too high, so such a compound's gap is typically 0.6 to 1.1 eV too narrow, and can close."], "caution": "Some of these results are doubtful; see the notes after them.", "values": {"refractive_index_at_long_wavelengths": 3.06, "electronic_permittivity": 9.34, "refractive_index_at_589_nm": 3.5, "refractive_index_at_589_nm_by_polarisation": {"along a": 3.4, "along b": 3.71, "along c": 3.39}, "birefringence_at_long_wavelengths": 0.112, "birefringence_at_589_nm": 0.321, "abbe_number": null, "onset_of_direct_absorption_at_1_per_μm_eV": 1.75, "onset_above_band_gap_eV": 0.04, "onset_of_direct_absorption_at_10_per_μm_eV": 2.6, "direct_absorption_at_589_nm_per_μm": 2.2, "efficiency_of_an_ideal_solar_cell_0.5_μm_thick_by_direct_absorption_percent": 25.5}, "structure": {"cell": {"a": 11.196, "b": 4.152, "c": 11.456}, "sites": [["La", "4c", 0.0132, 0.25, 0.177], ["Cu", "4c", 0.25, 0.25, 0.7947], ["Sn", "4c", 0.1625, 0.25, 0.5262], ["S", "4c", 0.1101, 0.25, 0.9392], ["S", "4c", 0.2785, 0.25, 0.1958], ["S", "4c", 0.447, 0.25, 0.8655]], "relaxed_in": "r²SCAN", "starting_structure": "a calculated one from the Open Quantum Materials Database"}, "ground_state": {"method": "r²SCAN", "program": "dft", "energy_above_hull_meV_per_atom": 59, "magnetic_order": "none"}, "notes_on_the_results": {"notes": ["Every transition is moved up by 0.61 eV, which makes the least direct gap 1.72 eV, as in HSE06. That is also its band gap, to within 0.02 eV.", "The transition across r²SCAN's least direct gap, at a point near k = (0.11, 0, 0.34), is weak: its Kane energy 2|p|²/m is 0.26 eV, as a mean over polarisations (0.21 along a, 0.00 along b and 0.56 along c). The first transition at that point whose mean Kane energy is 1 eV or more lies 0.70 eV higher.", "Some polarisation reaches 1 per μm at 1.72 eV, and at 2.03 eV all of them do, a spread of 0.31 eV. By axis, it is first reached at 1.75 eV along a, 2.03 eV along b and 1.72 eV along c.", "Up to 9 eV, the mean ε₂, smoothed by 0.1 eV, has a peak of 14 at 3.8 eV.", "Light of 589 nm lies above the direct gap, so the index there is the real part of a complex one, which we haven't tested and which can change fast with the wavelength. The mean index rises by 0.4708 from 656 to 486 nm, for an Abbe number of 5.3, which doesn't count, since the crystal absorbs at or near those wavelengths.", "Sunlight (AM1.5G) offers 22.2 mA/cm² above the band gap of 1.71 eV, of which a film 500 nm thick on a mirror, with no reflection at its front, absorbs 19.7. With only the radiative loss of a perfect absorber with that gap, a film's efficiency would be 25.5%."]}, "run_times": {"this_property": ["HSE06 single point with band energies (24 atoms, 32 k-points, bands at 4 k-points): 59 s on 32 vCPUs (Intel Xeon).", "r²SCAN single point with independent-particle optics (24 atoms, 32 k-points, 272 bands, k·p interpolation between the k-points): 4.7 min on 4 vCPUs (Intel Xeon).", "r²SCAN single point with independent-particle optics (24 atoms, 32 k-points, 1 k-point for the optics, 83 empty bands): 86 s on 4 vCPUs (Intel Xeon).", "Together these used 56 vCPU-minutes."]}}